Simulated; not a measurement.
{"formula": "Cs2ZnMnF6", "space_group": "Fm-3m", "property": "magnetic ground state among collinear orders", "method": {"name": "r²SCAN+U (U = 1.7 eV on Mn)", "program": "dft", "known_error": "On oxides and halides with a U in our tests, it told rightly whether a magnet has a net moment or is an antiferromagnet in 158 of 184, missed measured ordered moments by 0.3 μB on average, and gave an order to 10 of 11 that really have none. Its competing phases and elements may have used any of our builds. Put on one zero, their energies agreed within 0.13 meV per atom in nine of ten, but about one magnetic run in fifty ended in another state."}, "notes": ["The moments are spins alone, and a site's is that within a sphere whose radius is about 0.4 of its atom's shortest bond.", "In our tests on five chlorides and bromides, the gap in r²SCAN with a U was up to 1.5 eV too narrow. We have tested no fluoride, whose gap may be several eV too narrow."], "caution": "Some of these results are doubtful; see the notes after them.", "structure": {"cell": {"a": 8.544}, "sites": [["Cs", "8c", 0.25, 0.25, 0.25], ["Zn", "4a", 0, 0, 0], ["Mn", "4b", 0.5, 0.5, 0.5], ["F", "24e", 0.2449, 0, 0]], "relaxed_in": "r²SCAN+U (U = 1.7 eV on Mn)", "starting_structure": "a calculated one from the Alexandria database"}, "values": {"magnetic_order": "antiferromagnetic", "kind_of_order_is_decided_in_this_method": true, "net_moment_μB_per_formula_unit": 0.0, "site_moments_μB": {"Mn": [4.33, -4.33]}, "list_of_orders": [{"order": "the ground state's order (spins opposed in 2/3 of the Mn–Mn pairs at 6.04 Å)", "energy_meV_per_magnetic_atom": -1.9}, {"order": "spins opposed in half of the Mn–Mn pairs at 6.04 Å", "energy_meV_per_magnetic_atom": -1.4}, {"order": "parallel spins", "energy_meV_per_magnetic_atom": 0}]}, "ground_state": {"method": "r²SCAN+U", "program": "dft", "energy_above_hull_meV_per_atom": 22}, "notes_on_the_results": {"notes": ["By their coarse meshes of k-points, the list's energies can be several meV off.", "Another structure of this formula, one built by analogy with a form of Cs₂NiMnF₆, in space group R3m, lies 22 meV per atom below the crystal.", "Spins are opposed in 2/3 of the Mn–Mn pairs at 6.04 Å and in none at 8.54 Å. The spins form alternating (100) layers, 4.3 Å apart. With its spins parallel, the net moment is 5.00 μB per formula unit, which counts the spin outside the spheres too.", "This is the lowest state found from three collinear starts. The list's distances and energies, per Mn, are from rougher runs with fewer k-points, on the structure relaxed from parallel spins. With the full k-points, and relaxed only where that promised a gain, this state lies 1.9 meV per Mn below parallel spins. Relaxing this order promised next to no gain, so its structure is the one to which the parallel start relaxed."]}}